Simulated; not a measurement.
{"formula": "La3Ga5SnO14", "space_group": "P321", "property": "Seebeck coefficient against doping and temperature", "of": {"carriers": "electrons"}, "method": {"name": "Boltzmann equation at a constant relaxation time, on r²SCAN's bands with spin–orbit coupling", "program": "The DFT code and BoltzTraP2 26.3.1"}, "notes": ["BoltzTraP2 interpolated the bands from 73 k-points that symmetry leaves distinct, and misses further points near the edges by about 2 meV.", "Each mass is that of one parabolic band with as many electrons and the same conductivity or Seebeck coefficient.", "The values without an axis are for grains of all orientations side by side.", "While one sign of carrier conducts, the coefficient depends on how the relaxation time changes with energy, and not on its length. The second set of values has scattering in proportion to the density of states, which in doped crystals missed measurements by more, nearly always falling short, and sometimes had the wrong sign.", "The highest power factor is sought among the dopings of 10¹⁷ to 10²¹ per cm³ that give the coefficient the carriers' own sign, and leave the Fermi level within 0.5 eV of the gap.", "Doping only moves the Fermi level in the static crystal's bands, which is crude at 10²¹ per cm³. Phonon drag and polarons are left out, and whether the crystal can be so doped or so heated isn't calculated.", "The remaining notes are on the crystal's structure and ground state.", "The gap in r²SCAN is typically 20 to 30% too narrow, by our tests."], "caution": "Some of these results are doubtful; see the notes after them.", "values": {"net_doping_per_cm3": [1e+18, 1e+19, 1e+20, 1e+21], "seebeck_coefficient_microvolt_per_K": {"300 K": [-382, -194, -59, null], "600 K": [-473, -278, -110, null], "900 K": [-527, -331, -150, null]}, "seebeck_coefficient_with_scattering_by_density_of_states_microvolt_per_K": {"300 K": [-332, -151, -34, null], "600 K": [-422, -229, -71, null], "900 K": [-473, -277, -102, null]}, "seebeck_coefficient_by_axis_microvolt_per_K": {"a": {"300 K": [-382, -194, -59, null], "600 K": [-473, -278, -110, null], "900 K": [-526, -329, -148, null]}, "c": {"300 K": [-383, -194, -60, null], "600 K": [-474, -279, -112, null], "900 K": [-529, -333, -154, null]}}, "conductivity_over_relaxation_time_1e18_per_ohm_m_s": {"300 K": [0.065, 0.64, 5.9, null], "600 K": [0.062, 0.62, 5.8, null], "900 K": [0.059, 0.59, 5.5, null]}, "conductivity_over_relaxation_time_by_axis_1e18_per_ohm_m_s": {"a": {"300 K": [0.064, 0.63, 5.8, null], "600 K": [0.06, 0.6, 5.6, null], "900 K": [0.057, 0.57, 5.3, null]}, "c": {"300 K": [0.068, 0.67, 6.3, null], "600 K": [0.065, 0.65, 6.1, null], "900 K": [0.062, 0.62, 5.9, null]}}, "fermi_level_above_the_conduction_band_bottom_eV": {"300 K": [-0.05, 0.02, 0.17, null], "600 K": [-0.15, -0.03, 0.16, null], "900 K": [-0.28, -0.1, 0.13, null]}, "conductivity_mass_in_electron_masses": {"300 K": [0.43, 0.44, 0.47, null], "600 K": [0.45, 0.46, 0.49, null], "900 K": [0.48, 0.48, 0.51, null]}, "seebeck_mass_in_electron_masses": {"300 K": [0.42, 0.42, 0.43, null], "600 K": [0.43, 0.43, 0.44, null], "900 K": [0.43, 0.43, 0.44, null]}, "highest_power_factor_over_relaxation_time_1e10_W_per_m_K2_s": {"300 K": 2.6, "600 K": 7.2, "900 K": 12}, "doping_at_that_power_factor_per_cm3": {"300 K": 2e+19, "600 K": 7e+19, "900 K": 1e+20}, "seebeck_coefficient_at_that_power_factor_microvolt_per_K": {"300 K": -131, "600 K": -136, "900 K": -142}, "gap_of_these_bands_eV": 4.11}, "structure": {"cell": {"a": 8.281, "c": 5.167}, "sites": [["La", "3e", 0.4279, 0, 0], ["Ga", "2d", "1/3", "2/3", 0.4697], ["Ga", "3f", 0.7558, 0, 0.5], ["Sn", "1a", 0, 0, 0], ["O", "2d", "1/3", "2/3", 0.8191], ["O", "6g", 0.0828, 0.2266, 0.7585], ["O", "6g", 0.147, 0.6886, 0.3049]], "relaxed_in": "r²SCAN", "starting_structure": "a measured one from the Crystallography Open Database"}, "ground_state": {"method": "r²SCAN", "program": "dft", "energy_above_hull_meV_per_atom": 0, "magnetic_order": "none"}, "notes_on_the_results": {"notes": ["The bands have a gap of 4.11 eV, against a gap of 4.12 eV without spin–orbit coupling. r²SCAN puts empty f bands too low and filled ones too high, so these results would be unreliable if the narrow f bands of La lay near a band edge, which this calculation doesn't tell.", "Within 0.3 eV of their bottom, the conduction bands have minima at Γ (one valley).", "A null Seebeck coefficient at one doping is where the Fermi level would lie over 0.5 eV beyond the gap, which wasn't calculated."], "on_the_method": {"known_error": "In our only tests with gaps over 1 eV in r²SCAN, on three oxides and TiCoSb, whose gaps reach 2.2 eV, it fell short of all 14 measured coefficients, typically by a third."}}, "run_times": {"this_property": ["r²SCAN+SOC single point with band energies, 3 runs (23 atoms, 36 k-points): from 30 s (bands at 19 k-points) to 72 s (bands at 68 k-points) on 16 vCPUs (AMD EPYC), summing to 2.5 min.", "BoltzTraP2, band interpolation and Boltzmann transport (23 atoms, 38 bands, 73 irreducible k-points): 14 s on 4 vCPUs (AMD EPYC).", "BoltzTraP2, band interpolation and search for valleys (23 atoms, 38 bands, 73 irreducible k-points): 4 s on 4 vCPUs (AMD EPYC).", "Together these used 41 vCPU-minutes."]}}